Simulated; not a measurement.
{"film": "amorphous Ga–Zn oxide (Ga:Zn = 1:5)", "defect": "one F in place of an O", "series": "F atoms in place of O in amorphous Ga–Zn oxide (Ga:Zn = 1:5), from site to site", "method": "Plane-wave PAW DFT in our DFT code, at the one k-point (¼, ¼, ¼) and at the film's own fixed lattice. r²SCAN found the structures, with the middle of a smooth cutoff at 330 eV in the searches and then at 540 eV. HSE06, DD-PBE0 and HISS are single points at those structures, at 510 eV. DD-PBE0 has 1/ε∞ = 0.288 of exact exchange, by the film's calculated ε∞, and HISS is a double range-separated hybrid. An even number of electrons was relaxed without spin, and then tested for a lower magnetic state in r²SCAN, but not in the hybrids. \"HSE06, relaxed\" is no single point, but has each structure converged again in HSE06. At each charge DFT relaxed starting structures about the site. Where a first round of those gave a form of the wanted sort, with an even number of electrons, a learned potential proposed more. The lowest form of that sort was taken, which needn't be the lowest in the cell. Where hops were searched, it then settled, step by step, into any lower minimum that it reaches with its charge kept, either over less than 0.2 eV or, if that minimum is no hop away, by a way no higher than its lowest hop. The film wasn't annealed about it. At +1 it's the ion F⁻ at the chosen O's site, or within 2.5 Å of it. At −1, r²SCAN searched for a form that traps two further electrons on metals, of which one lies within 4.2 Å of that site or of the ion. Where there is none, or the level (+1/−1) lies over the conduction edge, it's a shallow donor as far as this search shows, and any such trap is at most metastable. Its starts had the ion at or beside its site, so that form and level are for an ion that has had no time to diffuse away. Parting into a neutral vacancy and a distant ion is often lower, and is estimated apart, where both were calculated. That adds the vacancy's formation energy to that of the added ion that is its cell's lowest in r²SCAN, with no interaction or barrier. Charge 0 wasn't searched, since all three traps of one electron that we tested gave it to the band in a larger cell. A formation energy has the Fermi level at the same method's conduction edge, counts F from ½F₂ and O from ½O₂ at rest, and has Kumagai and Oba's correction for a charge's images. A level (q/q′) is the Fermi level at which those charges' lowest forms tie. Unless they say otherwise, levels are counted from the same method's conduction edge in the perfect cell, with its atoms at rest, so a positive one is in the band. The valence edge is that cell's highest filled level, and a level under it means that the holes would rather be in the band. Two charges' forms may lie at different places, and what is calculated from both then includes the energy of that move. The edges are from a 2×2×2 mesh through Γ. Electrons that spread over more than a quarter of the atoms are the band's, and give no value. Atoms' charges and spins, lengths and harmonic wavenumbers are r²SCAN's, the last with all but the defect's own atoms held. A free energy adds the ideal gases, those atoms' modes and an O₂'s spin states, less the chosen O's three modes for each O of the film that those atoms include or replace, and no other change in the film's vibrations or edges. To see whether the glass itself had relaxed, each of r²SCAN's forms was undone and relaxed, which can miss a gain. A form one hop away wasn't, and may include one. It's the end of a hop that was recorded, and others may end lower. In, Ga and Zn count as bonded to O, F or N within 2.65, 2.35 and 2.5 Å, and to Cl within 0.35 more. Two anions are bonded within 2.1 Å, or 2.3 with Cl. A metal's count of O leaves out an added O₂. Its bond to O is broken or made if it passes that length by 0.15 Å on both sides. Coordinates are in Å from the middle of the defect's anions, or from the O that has most of a lone hole, as are a form's distances to the chosen site and to other forms. The film's change leaves out any atom that is added or taken out, with its bonds.", "film's_making": "The film is modelled by 7 cubic, periodic and stoichiometric cells of 150 atoms, with no surface and no hydrogen of their own. A learned potential cooled each from a melt, at 30 K/ps from 1,900 to 700 K, at no pressure. Most compositions were cooled more slowly, but those like this one then tend to crystallise. 1 more of this film's cells was dropped for beginning to crystallise. r²SCAN relaxed the cells to zero pressure, though a cube keeps a shear stress of about 1 GPa, and aged them: it put a vacancy (neutral, and +2) or a proton at each O, or a hydride beside each metal atom, relaxed, undid that and relaxed again, and kept any form that was over 0.04 eV lower with no O–O or metal–metal bond. A wider search can still find lower ones. A sputtered or ALD film isn't made so, and its structure may differ.", "known_errors": "At 30 sites of ten such defects in three compositions, r²SCAN's search was repeated with up to twice the starts and other random shakes. Of their 55 forms, 51 kept their energy within 0.05 eV. The other four differed by 0.3 to 0.5 eV (20 to 35% of r²SCAN's mean gap), two each way, so a search can miss a lower form. The two that fell were among the five traps beside F or Cl, so the level (+1/−1) may well be too high, there by 0.15 eV. In cells four times as large, relaxed again in r²SCAN at the lower cutoff and with no new search, 55 formation energies moved by 0.13 eV, and 39 levels by 0.12 (root mean squares; both about 9% of that gap). Those of charged added O, of two holes and of two trapped electrons moved by up to 0.5. At the same structures, 16 r²SCAN levels differed in VASP by 0.04 eV, and 47 formation energies by 0.08 (root mean squares; 3 and 6% of that gap). From each method's conduction edge, 27 two-electron levels of added O, and of N, F or Cl in an O's place, lay on average 0.60 eV higher in r²SCAN than in the RPA with G₀W₀'s edge, and 0.42 higher in HSE06 (20 and 14% of G₀W₀'s gap). DD-PBE0's and HISS's differed from the RPA's by 2 and 4% of it (root mean squares).", "lab_check": "No energy or level of this defect in an amorphous film was compared with a measurement, so those and their trends with composition are unchecked. In crystals, the enthalpies of making ZnF₂ and GaF₃ from their metals' oxides and F₂, with O₂ given off, were compared with measured ones, at 298 K and with r²SCAN's harmonic modes. HSE06's were 2.5% off (0.05 eV for each F; a root mean square), within our bar of 0.2 eV, r²SCAN's and DD-PBE0's 3%, and HISS's 6%. In crystalline In₂O₃ and ZnO, r²SCAN's search found no form that traps further electrons. That agrees with measured films of In₂O₃ and (Mg,Zn)O, in which F is a shallow donor, though most of their F gives no carrier. HSE06's gap of amorphous InGaZnO₄ is 21% under measured ones, and DD-PBE0's and HISS's are 8 to 9% over.", "cell": {"atoms": "Ga12 Zn60 O78", "side_Å": 12.43, "film's_density_g/cm³": 5.27}, "site": "cell 2, site 108 (Zn4), an O that was chosen at random, apart from its cell's others", "that_O_in_the_perfect_film": {"its_metals_(and_how_many_O_each_has)": "Zn at 1.82 Å (3 O), Zn at 2.05 Å (4 O), Zn at 2.12 Å (4 O), Zn at 2.18 Å (4 O)", "Bader_charge_e": -1.25, "electron's_potential_energy_over_the_mean_at_O_eV": -0.17, "atoms_within_3.5_Å_of_it_xyz": "O 0.00 0.00 0.00; Zn 1.75 0.50 0.18; Zn -0.83 -1.71 -0.77; Zn -0.38 0.89 -1.89; Zn -0.44 -1.00 1.89; O -1.84 -1.98 0.90; O -1.45 -0.80 -2.37; O 1.04 -2.22 2.26; O 2.82 0.20 1.76; O 0.32 -3.24 -0.89; O 1.23 0.72 -3.09; O -3.44 0.39 -0.47"}, "cell's_gap_eV": {"r²SCAN": 1.29, "HSE06": 2.49, "DD-PBE0": 3.56, "HISS": 3.38, "HSE06, relaxed": 2.52}, "calculated_static_permittivity_in_the_correction": 11.1, "charges": [{"charge": "+1", "starting_structures": "36", "it_is": "a fluoride ion", "its_anions": [{"atom": "F", "its_metals_(and_how_many_O_each_has)": "Zn at 2.04 Å (3 O), Zn at 2.13 Å (3 O), Zn at 2.15 Å (3 O)", "Bader_charge_e": -0.79}], "from_the_chosen_site_Å": 0.78, "film's_change": {"furthest_move": "Zn by 2.17 Å", "move_over_0.5_Å": "2 Zn and 1 O", "bonds_broken": "5 Zn–O", "bonds_made": "5 Zn–O"}, "atoms_within_3.5_Å_xyz": "F 0.00 0.00 0.00; Zn -1.23 -1.62 -0.16; Zn 1.83 0.04 -1.08; Zn -0.86 1.01 -1.69; O -1.87 -0.73 -1.78; O 0.90 0.86 -2.58; O -0.17 -3.21 -0.25; O 2.33 -1.84 -1.31; O -2.25 -1.87 1.49; O 2.37 0.08 2.31; Zn -1.02 -1.32 2.86; O 3.10 1.27 -0.23", "its_own_atoms'_wavenumbers_cm⁻¹": [317, 258, 190], "formation_energy_eV": {"r²SCAN": -1.32, "HSE06": -1.06, "DD-PBE0": -0.65, "HISS": -0.81, "HSE06, relaxed": -1.04}, "of_which_the_images'_correction_in_r²SCAN_eV": 0.11, "to_add_for_a_free_energy_eV": {"against": "1 bar of F₂ and 0.2 bar of O₂", "100 °C": -0.06}}, {"charge": "−1", "starting_structures": "39, of which 21 shared their charge with a band, or had no bond to hold it", "it_is": "a fluoride ion, with two electrons trapped near it", "its_anions": [{"atom": "F", "its_metals_(and_how_many_O_each_has)": "Zn at 2.04 Å (2 O), Zn at 2.06 Å (3 O), Zn at 2.15 Å (3 O)", "Bader_charge_e": -0.81}], "trapped_electrons": {"of_the_highest_filled_level": "Zn with 2 O has 21% (and gains 0.47 e), Zn with 3 O has 18% (and gains 0.42 e), Zn with 3 O has 5% (and gains 0.08 e)", "closest_of_those_metals": "Zn–Zn at 2.43 Å, against 3.48 in the perfect film"}, "from_the_chosen_site_Å": 0.42, "film's_change": {"furthest_move": "O by 1.18 Å", "move_over_0.5_Å": "1 O and 2 Zn", "bonds_broken": "1 Zn–O"}, "atoms_within_3.5_Å_xyz": "F 0.00 0.00 0.00; Zn 1.38 1.26 0.83; Zn -1.09 -1.70 -0.40; Zn -0.64 0.94 -1.82; O -1.69 -0.77 -2.00; Zn -0.80 -1.31 2.62; O 1.03 0.76 -2.84; O -2.02 -1.98 1.29; O 0.09 -3.20 -0.50; O 2.54 0.24 2.11; O 3.02 1.35 -0.38; Zn 2.67 0.21 -1.99", "its_own_atoms'_wavenumbers_cm⁻¹": [359, 207, 124], "trapped_electrons'_Kohn–Sham_level_from_the_conduction_edge_eV": {"r²SCAN": 0.1, "HSE06": -0.42, "DD-PBE0": -1.32, "HISS": -0.81, "HSE06, relaxed": -0.48}, "formation_energy_eV": {"r²SCAN": -0.14, "HSE06": -0.33, "DD-PBE0": -0.76, "HISS": -0.57, "HSE06, relaxed": -0.34}, "of_which_the_images'_correction_in_r²SCAN_eV": 0.11, "to_add_for_a_free_energy_eV": {"against": "1 bar of F₂ and 0.2 bar of O₂", "100 °C": -0.08}}], "between_the_charges'_forms_in_r²SCAN_Å": {"+1 and −1": 0.4}, "levels_from_the_conduction_edge_eV": {"(+1/−1)": {"r²SCAN": 0.59, "HSE06": 0.36, "DD-PBE0": -0.05, "HISS": 0.12, "HSE06, relaxed": 0.35}}, "stablest_of_these_charges_at_the_conduction_edge,_before_any_hop": {"r²SCAN": "+1", "HSE06": "+1", "DD-PBE0": "−1", "HISS": "+1", "HSE06, relaxed": "+1"}, "those_methods_agree_on_it": false, "formation_energy_of_this_site's_bare_vacancy,_before_any_settling_elsewhere,_by_charge_eV": {"+2": {"r²SCAN": 3.23, "HSE06": 3.67, "DD-PBE0": 4.6, "HISS": 4.61, "HSE06, relaxed": 3.69}, "0": {"r²SCAN": 3.29, "HSE06": 3.16, "DD-PBE0": 3.24, "HISS": 3.59, "HSE06, relaxed": 3.15}}, "energy_of_filling_it_from_½F₂,_with_electrons_at_the_conduction_edge_eV": {"from charge 0 to +1": {"r²SCAN": -4.61, "HSE06": -4.22, "DD-PBE0": -3.89, "HISS": -4.4, "HSE06, relaxed": -4.19}, "from charge +2 to +1": {"r²SCAN": -4.55, "HSE06": -4.73, "DD-PBE0": -5.25, "HISS": -5.42, "HSE06, relaxed": -4.73}}, "if_it_parts_into_that_vacancy_and_a_distant_ion": {"added_ions_compared_in_this_cell": 2, "formation_energy_of_the_lowest_at_−1_eV": {"r²SCAN": -3.8, "HSE06": -3.88, "DD-PBE0": -4.4, "HISS": -4.53, "HSE06, relaxed": -3.88}, "its_sum_with_the_neutral_vacancy's_eV": {"r²SCAN": -0.51, "HSE06": -0.72, "DD-PBE0": -1.16, "HISS": -0.94, "HSE06, relaxed": -0.74}, "that_sum_over_the_searched_form_at_−1_eV": {"r²SCAN": -0.37, "HSE06": -0.39, "DD-PBE0": -0.4, "HISS": -0.36, "HSE06, relaxed": -0.39}, "level_(+1/−1)_with_that_sum,_from_the_conduction_edge_eV": {"r²SCAN": 0.41, "HSE06": 0.17, "DD-PBE0": -0.25, "HISS": -0.06, "HSE06, relaxed": 0.15}}, "notes": ["At charge +1, this is the form into which it settled while its hops were searched, 0.39 eV under the first search's lowest in r²SCAN. ", "At charge −1, in r²SCAN, the highest filled level lies over the conduction edge or within 0.3 eV of it, so in a larger cell the band may take its electrons.", "In r²SCAN, HSE06, HISS and relaxed HSE06 it's a shallow donor here, unless the ion can leave its site behind, and this form at −1 is at most metastable."], "note_on_the_runs": "A run of rough relaxations has up to four, with the time of all and the steps of the longest.", "run_times": ["rough r²SCAN relaxations of a search, in our DFT code, 38 runs (150 atoms): 48 to 2,341 s each on 4 vCPUs (AMD EPYC, AMD EPYC 9755, Intel Xeon).", "relaxations with a learned potential, and not DFT, 2 runs (150 atoms): 4 s each on one shared H100.", "r²SCAN relaxation and single point, in our DFT code, 6 runs (150 atoms): 167 to 601 s each on 8 vCPUs (AMD EPYC 9755, Intel Xeon).", "single points in HSE06, DD-PBE0, HISS, with the search for lower states, in our DFT code, 4 runs (150 atoms): 35 to 46 s each on one H100.", "HSE06 relaxation and single point, in our DFT code, 4 runs (150 atoms): 19 to 23 s each on one H100.", "r²SCAN force constants by finite differences, in our DFT code, 4 runs (150 atoms): 217 to 426 s each on 8 vCPUs (AMD EPYC 9755, Intel Xeon).", "the molecule F₂ in each method, with its modes, in our DFT code (2 atoms): 238 s on 8 vCPUs (AMD EPYC 9755).", "the molecule O₂ in each method, in our DFT code (2 atoms): 270 s on 8 vCPUs (AMD EPYC).", "single points in r²SCAN, HSE06, DD-PBE0, HISS, with the search for lower states, in our DFT code (150 atoms): 101 s on one H100.", "single points in HSE06, with the search for lower states, in our DFT code (150 atoms): 35 s on one H100."]}